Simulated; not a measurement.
{"formula": "Na2Yb(CO3)2F", "space_group": "C2/c", "property": "electric field gradients and quadrupole couplings", "method": {"name": "r²SCAN", "program": "dft", "known_error": "In our tests on 74 crystals, none a known magnet or with a U, 83 quadrupole couplings lay typically 10% from the measured ones, but small ones can be far off, and in four salts with nearly degenerate d orbitals Fe's Mössbauer splittings were mostly 1.6 to 3 times too large."}, "notes": ["The gradients are for atoms at rest. Vzz is the tensor's principal value of largest size. A coupling is the size of eQVzz/h, for the isotope's tabulated quadrupole moment Q (Stone, IAEA, INDC(NDS)-0833, 2021). A site's number counts its element's sites in the structure's order.", "Spin–orbit coupling is left out, which can move the gradients at and beside Yb. In our tests it moved some heavy elements' by next to nothing, and Bi's in Bi₂Se₃ by over half.", "The gradients are those of the magnetic state, whose order, uneven filling of the orbitals or slight distortion can give a site a gradient or an asymmetry that the structure's symmetry forbids. Where it makes a site's atoms differ, the largest is given. An NQR line leaves out the hyperfine field of that order, which would split it.", "The remaining notes are on the crystal's structure and ground state.", "r²SCAN binds trivalent Yb too weakly, by about 0.6 eV for each Yb atom beyond its usual error, and divalent YbCl₂ by 0.4, in our tests against measurement. It also puts Yb's filled 4f levels too high, which narrows the gap of a compound of divalent Yb or closes it.", "Beside the open 4f shell of trivalent Ce, Eu or Yb, the gap in r²SCAN usually opens at the 4f levels, and was 4 to 8 times too narrow in our tests on five oxides.", "r²SCAN can choose the wrong magnetic order, or give one to a crystal that really has none."], "caution": "Some of these results are doubtful; see the notes after them.", "values": {"sites": {"Na1": {"Vzz_1e21_V_per_m2": -0.66, "asymmetry": 0.44, "Vzz_axis": "at 21° to its shortest bond (to O)", "isotope": "23Na", "quadrupole_coupling_size_MHz": 1.67, "highest_NQR_line_MHz": 0.86}, "Na2": {"Vzz_1e21_V_per_m2": -1.46, "asymmetry": 0.71, "Vzz_axis": "towards a neighbouring O", "isotope": "23Na", "quadrupole_coupling_size_MHz": 3.67, "highest_NQR_line_MHz": 1.98}, "Yb": {"Vzz_1e21_V_per_m2": null}, "C1": {"Vzz_1e21_V_per_m2": 3.05, "asymmetry": 0.2}, "C2": {"Vzz_1e21_V_per_m2": 3.11, "asymmetry": 0.21}, "O1": {"Vzz_1e21_V_per_m2": 11.8, "asymmetry": 0.65, "isotope": "17O", "quadrupole_coupling_size_MHz": 7.33, "highest_NQR_line_MHz": 2.05}, "O2": {"Vzz_1e21_V_per_m2": -12.7, "asymmetry": 0.93, "isotope": "17O", "quadrupole_coupling_size_MHz": 7.85, "highest_NQR_line_MHz": 2.1}, "O3": {"Vzz_1e21_V_per_m2": 10.9, "asymmetry": 0.92, "isotope": "17O", "quadrupole_coupling_size_MHz": 6.73, "highest_NQR_line_MHz": 1.8}, "O4": {"Vzz_1e21_V_per_m2": 11.3, "asymmetry": 0.73, "isotope": "17O", "quadrupole_coupling_size_MHz": 6.98, "highest_NQR_line_MHz": 1.93}, "O5": {"Vzz_1e21_V_per_m2": 11.3, "asymmetry": 0.85, "isotope": "17O", "quadrupole_coupling_size_MHz": 7.02, "highest_NQR_line_MHz": 1.9}, "O6": {"Vzz_1e21_V_per_m2": -12.1, "asymmetry": 0.87, "isotope": "17O", "quadrupole_coupling_size_MHz": 7.47, "highest_NQR_line_MHz": 2.02}, "F": {"Vzz_1e21_V_per_m2": -3.62, "asymmetry": 0.28}}}, "structure": {"cell": {"a": 17.313, "b": 6.052, "c": 11.199, "beta": 92.73}, "sites": [["Na", "8f", 0.1113, 0.0936, 0.3779], ["Na", "8f", 0.2543, 0.0951, 0.1367], ["Yb", "8f", 0.06, 0.3402, 0.6268], ["C", "8f", 0.0601, 0.2074, 0.1145], ["C", "8f", 0.2086, 0.4155, 0.5825], ["O", "8f", 0.0031, 0.3206, 0.0654], ["O", "8f", 0.0746, 0.0126, 0.0807], ["O", "8f", 0.1006, 0.3053, 0.1974], ["O", "8f", 0.154, 0.4176, 0.4978], ["O", "8f", 0.1949, 0.2989, 0.6761], ["O", "8f", 0.2307, 0.0279, 0.9273], ["F", "8f", 0.059, 0.2498, 0.8189]], "relaxed_in": "r²SCAN", "starting_structure": "a calculated one from the Materials Project"}, "ground_state": {"method": "r²SCAN", "program": "dft", "energy_above_hull_meV_per_atom": 14, "magnetic_order": "ferromagnetic", "kind_of_order_is_decided_in_this_method": false}, "notes_on_the_results": {"notes": ["In 10²¹ V/m², Vzz comes out as −5.65 (asymmetry 0.50) at Yb. That isn't given as a value, since the f shell may be partly filled, and this calculation can't be relied on for which of its orbitals are filled.", "Where the asymmetry is near 1, Vzz's sign and axis say little.", "The remaining notes are on the crystal's structure and ground state.", "The magnetic order is undecided, since the lowest states are too close to rank with confidence."]}, "run_times": {"this_property": ["r²SCAN single point with electric field gradients (48 atoms, 72 k-points, spin-polarised): 4.1 min on 16 vCPUs (AMD EPYC)."]}}